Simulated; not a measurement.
{"formula": "MoIr2Ge3", "space_group": "Pmc2_1", "property": "relaxed structure and formation energy", "method": {"name": "r²SCAN", "program": "dft", "known_error": "On alloys and other crystals with few anions or none in our tests, it missed measured formation enthalpies by 0.05 eV per atom and volumes by 1.5% on average. Its competing phases and elements may have used any of our builds. Put on one zero, their energies agreed within 0.13 meV per atom in nine of ten, but about one magnetic run in fifty ended in another state."}, "notes": ["A learned potential took the relaxation's first steps, and DFT finished it. No distortion of lower symmetry was looked for, except any that an order of spins or orbitals brings, so the crystal may be unstable against one.", "The values with spin–orbit coupling rest on a further run, with no atom moved. All the others leave it out.", "The hull is built from a list of measured and predicted phases of these elements, in the same method. Most of those were relaxed by a learned potential and then loosely by DFT, which in a few left the potential's cell as it was.", "In our tests the cohesive energies of 22 transition metals missed by 0.4 eV per atom on average, and a compound carries its elements' errors in proportion.", "The states at the Fermi level are averaged over about 0.1 eV.", "A label such as Ir1 counts that element's sites, in the structure's order.", "The formation energy is relative to bcc Mo, fcc Ir and diamond Ge.", "Our list of phases has no other structure of this formula, so none was compared."], "values": {"formation_energy_eV_per_atom": -0.206, "energy_above_hull_meV_per_atom": 99, "cohesive_energy_eV_per_atom": 5.46, "band_gap_eV": 0.0, "states_at_fermi_level_per_eV_per_atom": 0.76, "unenhanced_sommerfeld_coefficient_mJ_per_K2_per_mol_of_atoms": 1.78, "density_g_per_cm3": 12.32, "volume_Å3_per_atom": 15.68, "magnetic_order": "none", "formation_energy_with_spin_orbit_eV_per_atom": -0.196, "band_gap_with_spin_orbit_eV": 0.0, "states_at_fermi_level_with_spin_orbit_per_eV_per_atom": 0.71, "dimensions_of_bonding": 3, "is_polar": true, "nearest_neighbours_Å": {"Ir–Ge": 2.42, "Mo–Ge": 2.59}, "neighbours": {"Mo": "7 Ge (4 at 2.59, 2 at 2.67 and 1 at 2.90 Å), 3 Ir (1 at 2.92, 1 at 2.94 and 1 at 3.01 Å) and 2 Mo at 3.35 Å", "Ir1": "5 Ge (1 at 2.42, 2 at 2.45 and 2 at 2.56 Å), 3 Mo (1 at 2.92, 1 at 2.94 and 1 at 3.01 Å) and 2 Ir at 3.05 Å", "Ir2": "6 Ge at 2.45 to 2.65 Å and 4 Ir (2 at 2.81 and 2 at 3.05 Å)", "Ge1": "5 Ir (1 at 2.42, 2 at 2.45 and 2 at 2.65 Å), 1 Mo at 2.90 Å and 2 Ge at 2.92 Å", "Ge2": "2 Ir at 2.45 Å and 4 Mo at 2.59 Å", "Ge3": "4 Ir (1 at 2.51, 1 at 2.55 and 2 at 2.56 Å), 2 Mo at 2.67 Å and 2 Ge at 2.92 Å"}, "lowest_mixture_of_other_formulas": [{"formula": "Ir4Ge5", "space_group": "P-4c2", "share_of_atoms": 0.75, "formation_energy_eV_per_atom": -0.355, "structure_is_from": "the Materials Project"}, {"formula": "Mo3Ge", "space_group": "Pm-3n", "share_of_atoms": 0.2, "formation_energy_eV_per_atom": -0.155, "structure_is_from": "the Materials Project"}, {"formula": "MoGe2", "space_group": "Pnma", "share_of_atoms": 0.05, "formation_energy_eV_per_atom": -0.144, "structure_is_from": "the Materials Project"}], "energy_above_that_mixture_meV_per_atom": 99}, "structure": {"cell": {"a": 3.61, "b": 9.414, "c": 5.537}, "sites": [["Mo", "2a", 0, 0.1, 0], ["Ir", "2a", 0, 0.2123, 0.4909], ["Ir", "2b", 0.5, 0.4736, 0.4934], ["Ge", "2a", 0, 0.3871, 0.8112], ["Ge", "2b", 0.5, 0.0706, 0.6673], ["Ge", "2b", 0.5, 0.2793, 0.184]], "relaxed_in": "r²SCAN", "before_relaxation": {"source": "a calculated one from the Alexandria database", "space_group": "Pmc2_1", "cell": {"a": 3.677, "b": 9.44, "c": 5.548}, "sites": [["Mo", "2a", 0, 0.0992, 0], ["Ir", "2a", 0, 0.212, 0.4909], ["Ir", "2b", 0.5, 0.4719, 0.4976], ["Ge", "2a", 0, 0.3888, 0.8145], ["Ge", "2b", 0.5, 0.0712, 0.6678], ["Ge", "2b", 0.5, 0.2777, 0.1843]]}}, "notes_on_the_results": {"notes": ["No lower state came from starting with parallel or opposed spins."]}, "run_times": {"relaxation_and_ground_state": ["The learned potential PET-MAD, first guess at the structure, which DFT may not use (12 atoms): 13 s on 4 vCPUs (Intel Xeon).", "r²SCAN single point, 11 runs (12 atoms): from 12 s (192 k-points, light settings) to 67 s (180 k-points, spin-polarised, light settings) on 4 vCPUs, summing to 4.7 min.", "r²SCAN single point, 9 runs: from 8 s (12 atoms, 504 k-points) to 34 s (24 atoms, 96 k-points, spin-polarised, light settings) on 16 vCPUs, summing to 2.8 min.", "r²SCAN relaxation (12 atoms, 192 k-points, 6 steps): 25 s on 16 vCPUs (AMD EPYC).", "r²SCAN single point with band energies (12 atoms, 240 k-points, bands at 219 k-points): 16 s on 16 vCPUs (AMD EPYC).", "r²SCAN single point with density of states (12 atoms, 96 k-points, 768-point k-mesh for the density of states): 15 s on 16 vCPUs (Intel Xeon).", "r²SCAN+SOC single point with density of states (12 atoms, 96 k-points, 768-point k-mesh for the density of states): 45 s on 16 vCPUs (AMD EPYC).", "Together these used 92 vCPU-minutes."]}}